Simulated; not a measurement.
{"formula": "ZrCoAs", "space_group": "F-43m", "property": "band gap under pressure", "method": {"name": "r²SCAN, from cells of slightly less and more volume with the shape and atoms relaxed, at 0 K", "program": "dft", "known_error": "In our tests of r²SCAN on nine mostly stiff crystals without moments, the gap's dE/d ln V was on average 1.0 eV from the measured one and its dE/dP 7 meV per GPa, though a soft crystal's error per GPa can be many times that."}, "notes": ["The remaining notes are on the crystal's structure and ground state.", "The gap in r²SCAN is typically 20 to 30% too narrow, by our tests."], "caution": "Some of these results are doubtful; see the notes after them.", "structure": {"cell": {"a": 5.804}, "sites": [["Zr", "4a", 0, 0, 0], ["Co", "4c", 0.25, 0.25, 0.25], ["As", "4b", 0.5, 0.5, 0.5]], "relaxed_in": "r²SCAN", "starting_structure": "a calculated one from the Alexandria database"}, "values": {"gap_slope_with_pressure_meV_per_GPa": 5.1, "gap_slope_with_log_volume_eV": -0.83, "least_direct_gap_slope_with_log_volume_eV": -1.76, "hydrostatic_bulk_modulus_GPa": 163}, "ground_state": {"method": "r²SCAN", "program": "dft", "energy_above_hull_meV_per_atom": 0, "band_gap_eV": 1.37, "magnetic_order": "none"}, "notes_on_the_results": {"notes": ["With 2% less and more volume (steps of 0.02 in ln V), and the shape and atoms relaxed, the pressure changes by +3.41 and −3.12 GPa, which is a bulk modulus of 163 GPa.", "The r²SCAN gap changes by +16 meV when squeezed and by −17 meV when stretched, so dE/d ln V is −0.83 eV and dE/dP is 5.1 meV per GPa.", "The least direct gap changes by +32 meV when squeezed and by −38 meV when stretched, so its dE/d ln V is −1.76 eV and its dE/dP is 10.8 meV per GPa.", "A slope of under 1 eV in the volume is within the method's error, so even its sign is unsure."]}, "run_times": {"this_property": ["r²SCAN relaxation in a fixed cell, 3 runs (3 atoms, 9×9×9 k-mesh, 1 step): 9 to 10 s each on 4 vCPUs (AMD EPYC), summing to 29 s.", "r²SCAN single point with band energies, 3 runs (3 atoms, 6×6×6 k-mesh, bands at 35 k-points): 5 to 6 s each on 4 vCPUs (AMD EPYC), summing to 16 s.", "Together these used 3.0 vCPU-minutes."]}}